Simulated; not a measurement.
{"formula": "Co2NiAlC", "space_group": "P4/mmm", "property": "altermagnetism and spin splitting", "method": {"name": "r²SCAN", "program": "The DFT code and BoltzTraP2 26.3.1", "known_error": "Its classing of a given order agreed with a second analysis for all 137 antiferromagnets in our tests, and r²SCAN overstated the largest splitting by 40% in the one metal that we set against photoemission (Yang et al., arXiv:2405.12575)."}, "notes": ["In the calculated order, spins are opposed in all of the Co–Co pairs at 2.63 Å and in none at 3.71 Å. The real crystal's pattern can be another.", "The remaining notes are on the crystal's structure and ground state.", "r²SCAN puts the magnetic metals Cr, Fe and Co too low in energy beside many of their compounds, so one that has been made can seem unstable, most of all where that element is among its competing phases.", "r²SCAN can give a metal moments that are too large, or that the real one lacks, and can choose the wrong order."], "caution": "Some of these results are doubtful; see the notes after them.", "values": {"is_altermagnet": true, "largest_spin_moment_within_a_sphere_μB": 0.94, "wave_type": "d", "mean_splitting_in_the_top_1_eV_of_filled_states_eV": 0.295, "mean_splitting_in_the_bottom_1_eV_of_empty_states_eV": 0.33, "largest_splitting_in_those_filled_states_eV": 1.466, "largest_spin_polarisation_of_a_current_percent": 5, "is_clearly_below_other_sorts_of_order": false, "best_other_order_less_best_altermagnet_meV_per_magnetic_atom": 0.0}, "structure": {"cell": {"a": 3.714, "c": 3.738}, "sites": [["Co", "2e", 0, 0.5, 0.5], ["Ni", "1a", 0, 0, 0], ["Al", "1c", 0.5, 0.5, 0], ["C", "1b", 0, 0, 0.5]], "relaxed_in": "r²SCAN", "starting_structure": "a calculated one from the Alexandria database"}, "ground_state": {"method": "r²SCAN", "program": "dft", "energy_above_hull_meV_per_atom": 158, "magnetic_order": "antiferromagnetic"}, "notes_on_the_results": {"notes": ["Those differ slightly, which adds to the error of any difference between the runs, and can by itself fail a check.", "It is an altermagnet, of d-wave type. No translation or inversion takes one spin's atoms to the other's, but a fourfold rotation does. So the two spins' bands are split, with a sign that changes across two surfaces through Γ. Of the orders that were searched, the best that isn't an altermagnet lies 16 meV per Co higher. That compares the best order of each sort on the structure and k-points of the search's rougher runs, and so leaves out what each gains by relaxing. An order that alternates from cell to cell is no altermagnet. For each of the 5 distinct ways to double the cell, the one that is most like this order was also run, with no atom moved from this order's own relaxed structure. The lowest of those, which alternates across the (001) planes, lies within 4 meV per Co of it, which is too close to rank. The energy that is given for the best other order counts the lowest of the doubled cells too.", "The splittings leave out spin–orbit coupling, and are between each band and the same band of the other spin at its k-point. A mean splitting is over a mesh of 1,009 k-points that is skewed to keep off the planes where symmetry allows no splitting. The largest splitting found in the top 1 eV of the filled states is 1.47 eV, between −0.33 and +1.14 eV from the Fermi level, at a point near k = (0.5, 0, 0.1). Bands are paired in order of energy, which understates a splitting where they cross. By BoltzTraP2, at 300 K and with one relaxation time for both spins, a current is polarised by up to 5%, one way along [0 1 0] and the other way along [1 0 0]. Here k is in the reciprocal axes of the conventional cell."]}, "run_times": {"this_property": ["r²SCAN single point with band energies (5 atoms, 1,694 k-points, bands at 504 k-points, spin-polarised): 18 s on 16 vCPUs (Intel Xeon).", "BoltzTraP2, band interpolation and Boltzmann transport for one spin (5 atoms, 3 bands, 629 irreducible k-points): 4 s on 16 vCPUs (AMD EPYC).", "r²SCAN single point, 3 runs (spin-polarised): from 33 s (5 atoms, 768 k-points) to 92 s (10 atoms, 384 k-points) on 4 vCPUs (Intel Xeon), summing to 3.1 min.", "r²SCAN single point, 3 runs (10 atoms, 384 k-points, spin-polarised): 7 to 25 s each on 16 vCPUs, summing to 42 s.", "r²SCAN single point (10 atoms, 384 k-points, spin-polarised): 80 s on 4 vCPUs (Intel Xeon).", "Together these used 35 vCPU-minutes."]}}